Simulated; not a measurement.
{"formula": "KCoO2", "space_group": "P4/nmm", "property": "infrared spectrum", "method": {"name": "r²SCAN+U (U = 2.3 eV on Co), from the harmonic vibrations at Γ and the Born charges, with those charges from Berry phases, and with the electronic permittivity in HSE06", "program": "dft", "known_error": "In our tests of r²SCAN on 200 measured infrared and Raman lines of 41 crystals, half of the frequencies were within 1.6% and nine in ten within 7%, soft ones worst, but no intensity was compared with a measurement; none of those tests was on a magnet."}, "notes": ["In our tests HSE06's electronic permittivity was 5% below the measured one in MnO, and 7 to 25% below PBEsol+U's in four oxides.", "By symmetry, the optical modes are 3A1g + B1g + 4Eg, seen in Raman spectra alone; and 3A2u + 3Eu, seen in infrared spectra alone.", "Only a few kinds of bond are examined in naming a mode's motion, so it may also stretch others.", "The magnetic order has less symmetry than the atoms, and the modes are averaged over its domains, so any splitting that it causes is left out.", "The lines are at their harmonic, transverse frequencies. Stability away from Γ wasn't calculated. Intensities are areas, averaged over directions and for a mole of the formula as it's written. A relative one has the largest as 100, and is null where symmetry forbids the line. Brackets give the direction of the field that is absorbed. Only the main shares of the kinetic energy are given.", "The remaining notes are on the crystal's structure and ground state.", "In our tests on oxides, the gap in r²SCAN with a U missed measured ones by 0.5 eV on average, and was about as often too wide as too narrow.", "r²SCAN+U can choose the wrong magnetic order, or give one to a crystal that really has none."], "caution": "The crystal's structure or ground state is in some doubt; see the notes after the results.", "values": {"infrared_active_lines": 6, "strongest_line_cm-1": 414, "its_intensity_km_per_mol": 1037, "total_intensity_km_per_mol": 1767, "highest_polar_longitudinal_frequency_cm-1": 792, "lines": [{"frequency_cm-1": 103, "symmetry": "Eg", "relative_intensity": null, "raman_active": true, "kinetic_energy": "K 76%, O 19%"}, {"frequency_cm-1": 125, "symmetry": "Eu (⊥ c)", "relative_intensity": 1, "raman_active": false, "kinetic_energy": "K 56%, Co 30%"}, {"frequency_cm-1": 125, "symmetry": "A2u (∥ c)", "relative_intensity": 8, "raman_active": false, "kinetic_energy": "K 69%, O 16%, Co 15%"}, {"frequency_cm-1": 146, "symmetry": "A1g", "relative_intensity": null, "raman_active": true, "kinetic_energy": "K 100%"}, {"frequency_cm-1": 223, "symmetry": "A1g", "relative_intensity": null, "raman_active": true, "kinetic_energy": "Co 80%, O 20%"}, {"frequency_cm-1": 232, "symmetry": "Eg", "relative_intensity": null, "raman_active": true, "kinetic_energy": "Co 57%, O 24%, K 19%"}, {"frequency_cm-1": 264, "symmetry": "Eu (⊥ c)", "relative_intensity": 24, "raman_active": false, "kinetic_energy": "O 84%"}, {"frequency_cm-1": 277, "symmetry": "Eg", "relative_intensity": null, "raman_active": true, "kinetic_energy": "O 59%, Co 36%"}, {"frequency_cm-1": 292, "symmetry": "B1g", "relative_intensity": null, "raman_active": true, "kinetic_energy": "O 100%"}, {"frequency_cm-1": 414, "symmetry": "Eu (⊥ c)", "relative_intensity": 100, "raman_active": false, "kinetic_energy": "O 77%, Co 23%", "motion": "stretches Co–O"}, {"frequency_cm-1": 440, "symmetry": "A2u (∥ c)", "relative_intensity": 2, "raman_active": false, "kinetic_energy": "O 80%, Co 19%"}, {"frequency_cm-1": 508, "symmetry": "Eg", "relative_intensity": null, "raman_active": true, "kinetic_energy": "O 98%", "motion": "stretches Co–O"}, {"frequency_cm-1": 728, "symmetry": "A2u (∥ c)", "relative_intensity": 35, "raman_active": false, "kinetic_energy": "O 80%, Co 20%", "motion": "stretches Co–O"}, {"frequency_cm-1": 779, "symmetry": "A1g", "relative_intensity": null, "raman_active": true, "kinetic_energy": "O 80%, Co 20%", "motion": "stretches Co–O"}]}, "structure": {"origin_choice": 2, "cell": {"a": 3.796, "c": 7.925}, "sites": [["K", "2c", 0.25, 0.25, 0.3436], ["Co", "2c", 0.25, 0.25, 0.9087], ["O", "2a", 0.75, 0.25, 0], ["O", "2c", 0.25, 0.25, 0.6899]], "relaxed_in": "r²SCAN+U (U = 2.3 eV on Co)", "starting_structure": "a measured one from the Crystallography Open Database"}, "ground_state": {"method": "r²SCAN+U", "program": "dft", "energy_above_hull_meV_per_atom": 0, "magnetic_order": "antiferromagnetic", "kind_of_order_is_decided_in_this_method": false}, "notes_on_the_results": {"notes": ["The Born charges, as means over directions and each element's atoms, are 1.23 for K, 2.37 for Co and −1.80 for O. A line's dipole needn't follow from the mean Born charges, since their principal values run from 1.76 to 2.67 for Co and from −2.57 to −0.84 for O.", "The remaining notes are on the crystal's structure and ground state.", "An atom of Co has a shortest bond of 1.73 Å, against 1.91 in the starting structure.", "The magnetic order is undecided, since the states that were compared may fill their orbitals differently."]}, "run_times": {"this_property": ["r²SCAN+U finite-difference Γ-point phonons with their ground state (16 atoms, 72 k-points, spin-polarised): 88 s on 16 vCPUs (AMD EPYC).", "r²SCAN+U single point with Berry-phase polarisation, 12 runs (16 atoms, 144 k-points, spin-polarised): 10 to 32 s each on 16 vCPUs (AMD EPYC), summing to 4.6 min.", "HSE06 single point (16 atoms, 24 k-points, spin-polarised): 2.7 min on 16 vCPUs (AMD EPYC).", "HSE06 DFPT permittivity and Born charges with their ground state (16 atoms, 24 k-points, further k-points of its own for the field's response, spin-polarised): 2.1 min on 32 vCPUs (AMD EPYC).", "Together these used 3.5 vCPU-hours."]}}